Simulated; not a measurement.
{"formula": "PdAu2Bi2", "space_group": "C2/m", "property": "relaxed structure and formation energy", "method": {"name": "r²SCAN", "program": "dft", "known_error": "On compounds other than oxides and halides in our tests, it missed measured formation enthalpies by 0.06 eV per atom and volumes by 1.6% on average. Its competing phases and elements may have used any of our builds. Put on one zero, their energies agreed within 0.13 meV per atom in nine of ten, but about one magnetic run in fifty ended in another state."}, "notes": ["A learned potential took the relaxation's first steps, and DFT finished it. No distortion of lower symmetry was looked for, except any that an order of spins or orbitals brings, so the crystal may be unstable against one.", "The values with spin–orbit coupling rest on a further run, with no atom moved. All the others leave it out. In our tests on four compounds of Pb, formation energies lay 0.12 eV per atom below measured enthalpies on average without the coupling, and 0.03 below with it.", "The hull is built from a list of measured and predicted phases of these elements, in the same method. Most of those were relaxed by a learned potential and then loosely by DFT, which in a few left the potential's cell as it was.", "In our tests the cohesive energies of 22 transition metals missed by 0.4 eV per atom on average, and a compound carries its elements' errors in proportion.", "Without spin–orbit coupling, which lowers free atoms of Tl, Pb, Bi and Po, the cohesive energy is too high.", "The states at the Fermi level are averaged over about 0.1 eV.", "A label such as Au1 counts that element's sites, in the structure's order.", "The formation energy is relative to fcc Pd (ferromagnetic in r²SCAN, unlike the real metal; the moments lower that metal by about 10 meV per Pd atom), fcc Au and rhombohedral Bi.", "Our list of phases has no other structure of this formula, so none was compared."], "structure": {"cell": {"a": 10.545, "b": 3.977, "c": 11.451, "beta": 113.06}, "sites": [["Pd", "4i", 0.2186, 0, 0.3058], ["Au", "4i", 0.0436, 0, 0.8973], ["Au", "4i", 0.1458, 0, 0.5201], ["Bi", "4i", 0.3064, 0, 0.88], ["Bi", "4i", 0.4971, 0, 0.324]], "relaxed_in": "r²SCAN", "before_relaxation": {"source": "a calculated one from the Alexandria database", "space_group": "C2/m", "cell": {"a": 10.634, "b": 3.905, "c": 11.641, "beta": 111.24}, "sites": [["Pd", "4i", 0.2055, 0, 0.3036], ["Au", "4i", 0.0458, 0, 0.8971], ["Au", "4i", 0.149, 0, 0.5266], ["Bi", "4i", 0.3096, 0, 0.8818], ["Bi", "4i", 0.491, 0, 0.3275]]}}, "values": {"formation_energy_eV_per_atom": -0.074, "energy_above_hull_meV_per_atom": 70, "cohesive_energy_eV_per_atom": 3.18, "band_gap_eV": 0.0, "states_at_fermi_level_per_eV_per_atom": 0.45, "unenhanced_sommerfeld_coefficient_mJ_per_K2_per_mol_of_atoms": 1.06, "density_g_per_cm3": 13.8, "volume_Å3_per_atom": 22.09, "magnetic_order": "none", "formation_energy_with_spin_orbit_eV_per_atom": -0.021, "band_gap_with_spin_orbit_eV": 0.0, "states_at_fermi_level_with_spin_orbit_per_eV_per_atom": 0.42, "dimensions_of_bonding": 3, "is_polar": false, "nearest_neighbours_Å": {"Pd–Au": 2.78, "Pd–Bi": 2.85}, "neighbours": {"Pd": "4 Au (2 at 2.78, 1 at 2.83 and 1 at 2.84 Å) and 5 Bi (2 at 2.85, 1 at 2.86 and 2 at 3.14 Å)", "Au1": "1 Pd at 2.83 Å, 1 Au at 2.84 Å and 7 Bi at 2.86 to 3.14 Å", "Au2": "3 Pd (2 at 2.78 and 1 at 2.84 Å), 3 Au (1 at 2.93 and 2 at 3.13 Å) and 5 Bi (2 at 2.95, 2 at 3.39 and 1 at 3.48 Å)", "Bi1": "2 Pd at 2.85 Å and 5 Au (1 at 2.86, 2 at 3.13 and 2 at 3.14 Å)", "Bi2": "3 Pd (1 at 2.86 and 2 at 3.14 Å) and 7 Au at 2.95 to 3.48 Å"}, "shortest_distances_of_other_pairs_Å": {"Bi–Bi": 3.68, "Pd–Pd": 3.98}, "lowest_mixture_of_other_formulas": [{"formula": "PdAuBi2", "space_group": "P-3m1", "share_of_atoms": 0.8, "formation_energy_eV_per_atom": -0.18, "structure_is_from": "OQMD"}, {"formula": "Au", "share_of_atoms": 0.2}], "energy_above_that_mixture_meV_per_atom": 70}, "notes_on_the_results": {"notes": ["No lower state came from starting with parallel or opposed spins."]}, "run_times": {"relaxation_and_ground_state": ["The learned potential PET-MAD, first guess at the structure, which DFT may not use (10 atoms): 12 s on 4 vCPUs (AMD EPYC).", "r²SCAN single point, 5 runs (10 atoms): from 18 s (48 k-points, spin-polarised) to 22 s (192 k-points, light settings) on 4 vCPUs (AMD EPYC), summing to 97 s.", "r²SCAN single point, 9 runs: from 9 s (10 atoms, 144 k-points, spin-polarised, light settings) to 27 s (20 atoms, 90 k-points, spin-polarised, light settings) on 16 vCPUs (AMD EPYC), summing to 2.5 min.", "r²SCAN relaxation, 2 runs (10 atoms): 24 s (180 k-points, 7 steps) and 25 s (432 k-points, 5 steps) on 16 vCPUs (AMD EPYC).", "r²SCAN single point with band energies (10 atoms, 200 k-points, bands at 318 k-points): 24 s on 16 vCPUs (AMD EPYC).", "r²SCAN single point with density of states (10 atoms, 108 k-points, 864-point k-mesh for the density of states): 18 s on 16 vCPUs (AMD EPYC).", "r²SCAN+SOC single point with density of states (10 atoms, 108 k-points, 864-point k-mesh for the density of states): 44 s on 16 vCPUs (AMD EPYC).", "Together these used 83 vCPU-minutes."]}}